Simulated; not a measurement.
{"formula": "MgPd6Cu", "space_group": "P4/mmm", "property": "electric field gradients and quadrupole couplings", "method": {"name": "r²SCAN", "program": "our DFT code", "known_error": "In our tests on 74 crystals, 83 quadrupole couplings of various elements lay typically 10% from the measured ones, and within 25% four times in five, though small ones can be far off."}, "notes": ["The gradients are for atoms at rest. Vzz is the tensor's principal value of largest size. A coupling is the size of eQVzz/h, for the isotope's tabulated quadrupole moment Q (Stone, IAEA, INDC(NDS)-0833, 2021). A site's number counts its element's sites in the structure's order."], "caution": "Some of these results are doubtful; see the notes after them.", "structure": {"cell": {"a": 3.885, "c": 7.765}, "sites": [["Mg", "1a", 0, 0, 0], ["Pd", "1c", 0.5, 0.5, 0], ["Pd", "1d", 0.5, 0.5, 0.5], ["Pd", "4i", 0, 0.5, 0.2563], ["Cu", "1b", 0, 0, 0.5]], "relaxed_in": "r²SCAN", "starting_structure": "a calculated one from the Alexandria database"}, "values": {"sites": {"Mg": {"Vzz_1e21_V_per_m2": -0.04}, "Pd1": {"Vzz_1e21_V_per_m2": -3.52, "asymmetry": 0.0, "isotope": "105Pd", "quadrupole_coupling_size_MHz": 56.1, "highest_NQR_line_MHz": 16.8}, "Pd2": {"Vzz_1e21_V_per_m2": 1.0, "asymmetry": 0.0, "isotope": "105Pd", "quadrupole_coupling_size_MHz": 16.0, "highest_NQR_line_MHz": 4.81}, "Pd3": {"Vzz_1e21_V_per_m2": -1.01, "asymmetry": 0.3, "isotope": "105Pd", "quadrupole_coupling_size_MHz": 16.1, "highest_NQR_line_MHz": 4.74}, "Cu": {"Vzz_1e21_V_per_m2": -0.32, "asymmetry": 0.0, "Vzz_axis": "along c", "isotope": "63Cu", "quadrupole_coupling_size_MHz": 1.73, "highest_NQR_line_MHz": 0.864}}}, "ground_state": {"method": "r²SCAN", "program": "our DFT code", "energy_above_hull_meV_per_atom": 22, "magnetic_order": "none"}, "notes_on_the_results": {"notes": ["By Löwdin's projections, Cu's d orbitals hold 9.77 electrons, and dxy + dx²−y² − (dxz + dyz)/2 − dz² is −0.01, with z along the axis of Vzz. These counts move charge from anions to cations, so they compare only between sites with like neighbours, and to about 0.03 electron. A positive imbalance makes Vzz more positive, but uneven p orbitals, which aren't counted, often outweigh it.", "The gradient at Pd1, Pd2 and Pd3 is what is left of large parts that cancel. In our repeats of gradients over 0.3 × 10²¹ V/m² that passed our other checks, our DFT code's and VASP's sizes differed by over a quarter at 3 of 36 sites of Pd and 12 of 55 of Pt.", "At Mg, Pd1, Pd2 and Pd3, a coarser mesh of k-points may change the gradient by up to a quarter, or by 0.04 × 10²¹ V/m² where it is small.", "At Mg the asymmetry comes out as 0.00, and 25Mg's coupling and highest NQR line as 0.17 and 0.051 MHz. Only Vzz is given as a value, and it shows only that the gradient is near zero, since in a metal so small a one may be mostly the k-mesh's noise."]}, "run_times": {"this_property": ["Our DFT code, r²SCAN single point with electric field gradients (8 atoms, 3,388 k-points): 22 s on 16 vCPUs (AMD EPYC).", "Our DFT code, r²SCAN single point with electric field gradients (8 atoms, 1,536 k-points): 44 s on 4 vCPUs (AMD EPYC).", "Our DFT code, r²SCAN single point (8 atoms, 810 k-points): 33 s on 4 vCPUs (AMD EPYC).", "Together these used 11 vCPU-minutes."]}}